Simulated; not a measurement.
{"formula": "LiCrSnS4", "space_group": "Imma", "property": "relaxed structure and formation energy", "method": {"name": "r²SCAN", "program": "dft", "known_error": "On compounds other than oxides and halides in our tests, it missed measured formation enthalpies by 0.06 eV per atom and volumes by 1.6% on average. Its competing phases and elements may have used any of our builds. Put on one zero, their energies agreed within 0.13 meV per atom in nine of ten, but about one magnetic run in fifty ended in another state."}, "notes": ["A learned potential took the relaxation's first steps, and DFT finished it. No distortion of lower symmetry was looked for, except any that an order of spins or orbitals brings, so the crystal may be unstable against one.", "The values with spin–orbit coupling rest on a further run, with no atom moved and the spins started along c. All the others leave it out.", "The hull is built from a list of measured and predicted phases of these elements, in the same method. Most of those were relaxed by a learned potential and then loosely by DFT, which in a few left the potential's cell as it was.", "In our tests the cohesive energies of 22 transition metals missed by 0.4 eV per atom on average, and a compound carries its elements' errors in proportion.", "A label such as S1 counts that element's sites, in the structure's order.", "Our list of phases has no other structure of this formula, so none was compared.", "Its gap is called direct or indirect in the zone of the magnetic cell, which is twice as large as the crystal's primitive cell and folds its bands.", "r²SCAN can choose the wrong magnetic order, or give one to a crystal that really has none."], "caution": "Some of these results are doubtful; see the notes after them.", "structure": {"cell": {"a": 7.212, "b": 7.449, "c": 10.303}, "sites": [["Li", "4e", 0, 0.25, 0.6358], ["Cr", "4c", 0.25, 0.25, 0.25], ["Sn", "4a", 0, 0, 0], ["S", "8h", 0, 0.0297, 0.2458], ["S", "8i", 0.2453, 0.25, 0.0141]], "relaxed_in": "r²SCAN", "before_relaxation": {"source": "a calculated one, made by putting other elements into a structure from the Materials Project or the Crystallography Open Database and relaxing it with the learned potential PET-OMat", "space_group": "Imma", "cell": {"a": 7.248, "b": 7.481, "c": 10.377}, "sites": [["Li", "4e", 0, 0.25, 0.6359], ["Cr", "4c", 0.25, 0.25, 0.25], ["Sn", "4a", 0, 0, 0], ["S", "8h", 0, 0.0314, 0.2461], ["S", "8i", 0.247, 0.25, 0.0166]]}}, "values": {"formation_energy_eV_per_atom": -0.981, "energy_above_hull_meV_per_atom": 0, "cohesive_energy_eV_per_atom": 3.86, "band_gap_eV": 1.32, "gap_is_direct": true, "least_direct_gap_eV": 1.32, "density_g_per_cm3": 3.67, "volume_Å3_per_atom": 19.77, "magnetic_order": "antiferromagnetic", "kind_of_order_is_decided_in_this_method": true, "net_moment_μB_per_formula_unit": 0.0, "formation_energy_with_spin_orbit_eV_per_atom": -0.979, "band_gap_with_spin_orbit_eV": 1.32, "dimensions_of_bonding": 3, "is_polar": false, "nearest_neighbours_Å": {"Li–S": 2.4, "Cr–S": 2.43, "Sn–S": 2.54}, "neighbours": {"Li": "4 S (2 at 2.40 and 2 at 2.41 Å) [LiS₄ tetrahedron, angles 100 to 119°]", "Cr": "6 S (2 at 2.43 and 4 at 2.44 Å) [CrS₆ octahedron, angles 85 to 95°]", "Sn": "6 S (2 at 2.54 and 4 at 2.57 Å) [SnS₆ octahedron, angles 83 to 97°]", "S1": "1 Li at 2.41 Å, 2 Cr at 2.44 Å and 1 Sn at 2.54 Å", "S2": "1 Li at 2.40 Å, 1 Cr at 2.43 Å and 2 Sn at 2.57 Å"}, "shortest_distances_of_other_pairs_Å": {"Cr–Cr": 3.61, "Cr–Sn": 3.65, "Sn–Sn": 3.72}, "lowest_mixture_of_other_formulas": [{"formula": "LiCrS2", "space_group": "P-3m1", "share_of_atoms": 0.571, "formation_energy_eV_per_atom": -1.299, "structure_is_from": "the Materials Project"}, {"formula": "SnS2", "space_group": "P-3m1", "share_of_atoms": 0.429, "formation_energy_eV_per_atom": -0.492, "structure_is_from": "the Materials Project"}], "energy_above_that_mixture_meV_per_atom": -28}, "notes_on_the_results": {"notes": ["Through its 4 S, Li shares corners with 6 Cr and 6 Sn. Through its 6 S, Cr shares edges with 2 Cr and 4 Sn, and corners with 6 Li. Through its 6 S, Sn shares edges with 4 Cr and 2 Sn, and corners with 6 Li.", "The formation energy is relative to bcc Li, antiferromagnetic bcc Cr, grey Sn and orthorhombic S₈.", "The relaxed crystal is itself among the listed phases, one from Alexandria.", "Without a U, the gap in r²SCAN of a compound with moments on an open d shell can be several times too narrow."]}, "run_times": {"relaxation_and_ground_state": ["The learned potential PET-OMat, first guess at the structure, which DFT may not use (14 atoms): 9 s on 4 vCPUs (AMD EPYC).", "r²SCAN single point, 8 runs: from 7 s (14 atoms, 48 k-points, light settings) to 26 s (28 atoms, 24 k-points, spin-polarised, light settings) on 4 vCPUs, summing to 1.8 min.", "r²SCAN single point, 8 runs (spin-polarised): from 6 s (14 atoms, 5×5×5 k-mesh) to 16 s (28 atoms, 72 k-points) on 16 vCPUs, summing to 70 s.", "r²SCAN relaxation, 2 runs (spin-polarised, 5 steps): 7 s (14 atoms, 4×4×4 k-mesh) and 15 s (28 atoms, 72 k-points) on 16 vCPUs (AMD EPYC).", "r²SCAN single point with band energies, 3 runs (28 atoms, spin-polarised): from 12 s (72 k-points, bands at 4 k-points) to 25 s (72 k-points, bands at 42 k-points) on 16 vCPUs (AMD EPYC), summing to 49 s.", "r²SCAN+SOC single point with band energies (28 atoms, 18 k-points, bands at 13 k-points): 25 s on 16 vCPUs (AMD EPYC).", "Together these used 52 vCPU-minutes."]}}